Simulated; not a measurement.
{"formula": "CdZnTe2", "space_group": "Cm", "property": "Raman spectrum", "method": {"name": "harmonic modes at Γ, from force constants by displacements in r²SCAN+rVV10, and Born charges and Raman tensors by perturbation theory in r²SCAN, with Placzek's formula for a powder's areas at 532 nm and 300 K, off resonance", "program": "The DFT code, with our own scripts for the modes, their symmetries and their areas", "known_error": "In our tests on 40 insulators, half of 110 measured Raman lines were met within 1.4%, and nine in ten within 7%; the line of largest area was the one that is measured strongest in 8 of 10 crystals (whose spectra we took from memory), and no efficiency was set against a measured one."}, "notes": ["Strongest means of largest area. Widths aren't calculated, and a narrow line may stand taller.", "Only a few kinds of bond are examined in naming a mode's motion, so it may also stretch others.", "Stability away from Γ wasn't calculated.", "The values leave out spin–orbit coupling.", "The remaining notes are on the crystal's structure and ground state.", "The gap in r²SCAN+rVV10 is typically 20 to 30% too narrow, by our tests.", "With spin–orbit coupling a gap in r²SCAN+rVV10 is usually too narrow, so it needn't be nearer the real one than the gap without."], "caution": "Some of these results are doubtful; see the notes after them.", "values": {"lines_allowed_by_symmetry": 21, "strongest_line_cm-1": 59, "strongest_line_percent_of_area": 29, "strongest_line_efficiency_1e-9_per_cm_per_sr": 120, "total_efficiency_1e-9_per_cm_per_sr": 420, "lines": [{"frequency_cm-1": 30, "symmetry": "A″", "area_percent_of_strongest": null, "kinetic_energy_and_motion": "Cd 50%, Te 47%"}, {"frequency_cm-1": 33, "symmetry": "A′", "area_percent_of_strongest": null, "kinetic_energy_and_motion": "Te 52%, Cd 35%"}, {"frequency_cm-1": 42, "symmetry": "A″", "area_percent_of_strongest": null, "kinetic_energy_and_motion": "Te 49%, Cd 29%, Zn 22%"}, {"frequency_cm-1": 46, "symmetry": "A″", "area_percent_of_strongest": null, "kinetic_energy_and_motion": "Te 56%, Zn 39%"}, {"frequency_cm-1": 56, "symmetry": "A′", "area_percent_of_strongest": 12, "kinetic_energy_and_motion": "Cd 43%, Te 42%, Zn 16%"}, {"frequency_cm-1": 59, "symmetry": "A′", "area_percent_of_strongest": 100, "kinetic_energy_and_motion": "Te 45%, Cd 28%, Zn 27%"}, {"frequency_cm-1": 113, "symmetry": "A′", "area_percent_of_strongest": 52, "kinetic_energy_and_motion": "Te 55%, Cd 36%"}, {"frequency_cm-1": 116, "symmetry": "A′", "area_percent_of_strongest": 96, "kinetic_energy_and_motion": "Te 66%, Cd 19%"}, {"frequency_cm-1": 125, "symmetry": "A′", "area_percent_of_strongest": 4, "kinetic_energy_and_motion": "Te 69%, Zn 20%"}, {"frequency_cm-1": 146, "symmetry": "A′", "area_percent_of_strongest": 15, "kinetic_energy_and_motion": "Te 50%, Cd 49%; stretches Cd–Te"}, {"frequency_cm-1": 147, "symmetry": "A″", "area_percent_of_strongest": 8, "kinetic_energy_and_motion": "Te 54%, Cd 45%; stretches Cd–Te"}, {"frequency_cm-1": 148, "symmetry": "A″", "area_percent_of_strongest": 6, "kinetic_energy_and_motion": "Te 55%, Cd 44%; stretches Cd–Te"}, {"frequency_cm-1": 148, "symmetry": "A′", "area_percent_of_strongest": 8, "kinetic_energy_and_motion": "Te 50%, Cd 47%; stretches Cd–Te"}, {"frequency_cm-1": 151, "symmetry": "A′", "area_percent_of_strongest": 6, "kinetic_energy_and_motion": "Te 53%, Cd 43%; stretches Cd–Te"}, {"frequency_cm-1": 154, "symmetry": "A′", "area_percent_of_strongest": 3, "kinetic_energy_and_motion": "Te 61%, Cd 36%; stretches Cd–Te"}, {"frequency_cm-1": 168, "symmetry": "A″", "area_percent_of_strongest": 2, "kinetic_energy_and_motion": "Zn 59%, Te 41%; stretches Zn–Te"}, {"frequency_cm-1": 169, "symmetry": "A″", "area_percent_of_strongest": 8, "kinetic_energy_and_motion": "Zn 61%, Te 39%; stretches Zn–Te"}, {"frequency_cm-1": 171, "symmetry": "A′", "area_percent_of_strongest": 5, "kinetic_energy_and_motion": "Zn 71%, Te 29%; stretches Zn–Te"}, {"frequency_cm-1": 174, "symmetry": "A′", "area_percent_of_strongest": 6, "kinetic_energy_and_motion": "Zn 70%, Te 30%; stretches Zn–Te"}, {"frequency_cm-1": 178, "symmetry": "A′", "area_percent_of_strongest": 4, "kinetic_energy_and_motion": "Zn 62%, Te 38%; stretches Zn–Te"}, {"frequency_cm-1": 180, "symmetry": "A′", "area_percent_of_strongest": 11, "kinetic_energy_and_motion": "Zn 58%, Te 41%; stretches Zn–Te"}], "optical_modes_by_where_symmetry_allows_them": {"Raman and infrared": "14A′ + 7A″"}, "mean_electronic_permittivity": 7.71}, "structure": {"cell": {"a": 14.74, "b": 4.433, "c": 7.747, "beta": 99.74}, "sites": [["Cd", "2a", 0, 0, 0], ["Cd", "2a", 0.2449, 0, 0.7371], ["Zn", "2a", 0.4938, 0, 0.4858], ["Zn", "2a", 0.7488, 0, 0.2468], ["Te", "2a", 0.1938, 0, 0.0712], ["Te", "2a", 0.4383, 0, 0.7911], ["Te", "2a", 0.6753, 0, 0.5347], ["Te", "2a", 0.9306, 0, 0.3174]], "relaxed_in": "r²SCAN+rVV10", "starting_structure": "a calculated one from the Alexandria database"}, "ground_state": {"method": "r²SCAN+rVV10", "program": "dft", "energy_above_hull_meV_per_atom": 8, "magnetic_order": "none"}, "notes_on_the_results": {"notes": ["Its lines under 50 cm⁻¹ aren't counted among the strongest, in the shares or in the efficiencies. They lie close to the laser's own line, and their areas go nearly as the inverse square of an unsure frequency. As calculated, and in percent of the strongest line above 50 cm⁻¹, those areas are 1 at 30, 3 at 33, 287 at 42 and 1 at 46 cm⁻¹.", "The line at 116 cm⁻¹ is 96% as strong as the strongest, so a small error could make them change places.", "In the vibration at 59 cm⁻¹, with the largest move of an atom taken as 0.1 Å, the first-order changes of length include −0.02 to +0.02 Å for Zn–Te (2.63 to 2.66 Å long, and changing most at 2.64) and −0.03 to +0.03 Å for Cd–Te (2.80 to 2.82 Å long).", "With a least direct gap of only 1.40 eV in r²SCAN+rVV10, the Raman strengths are rough, and in our test a gap of 1.2 eV gave ZnO the wrong strongest line. They grow fast as a gap narrows, so any error in the gap shows in them, and a laser of 2.33 eV that is near the real gap, or above it, gives other strengths, by resonance.", "Polar modes are given at their transverse frequencies, with only the Raman area that is scattered within about 15 cm⁻¹ of those. Their longitudinal and oblique waves scatter at other frequencies, up to 196 cm⁻¹, and are left out of the lines, the total and the shares."]}, "run_times": {"this_property": ["r²SCAN+rVV10 finite-difference Γ-point phonons with their ground state (8 atoms, 96 k-points): 2.3 min on 16 vCPUs (AMD EPYC).", "r²SCAN DFPT permittivity and Born charges with their ground state (8 atoms, 96 k-points, 432-point k-mesh for the density and further k-points of its own for the field's response): 2.3 min on 16 vCPUs (AMD EPYC).", "r²SCAN DFPT Raman tensors and χ⁽²⁾ with their ground state (8 atoms, 75 k-points, 1,008-point k-mesh for the density and further k-points of its own for the field's response): 23 min on 16 vCPUs (AMD EPYC).", "Together these used 7.3 vCPU-hours."]}}